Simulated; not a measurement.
{"formula": "ThRu2SiC", "space_group": "Cmcm", "property": "plasma frequency and Fermi velocity", "method": {"name": "r²SCAN", "program": "The DFT code and BoltzTraP2 26.3.1", "known_error": "In our tests on 28 metals, its plasma frequencies missed the measured ones by 13% in the median and were mostly too high, most of all in the magnets Fe and FeSn, at 1.7 and 2.6 times the measured."}, "notes": ["BoltzTraP2 interpolated the bands from 605 irreducible k-points. The sums over the Fermi surface are at 300 K, without spin–orbit coupling. The plasma frequency is Drude's, unscreened. All electrons are taken to have one mean free path λ, which isn't calculated. Correlations that make electrons heavier are left out."], "values": {"plasma_frequency_eV": 2.98, "rms_fermi_velocity_1e5_m_per_s": 3.89, "resistivity_times_mean_free_path_1e-16_ohm_m2": 22.7, "lowest_plasma_frequency_eV": 2.4, "highest_plasma_frequency_eV": 3.7, "resistivity_times_mean_free_path_along_best_axis_1e-16_ohm_m2": 15.5, "resistivity_times_mean_free_path_along_worst_axis_1e-16_ohm_m2": 33.2}, "structure": {"cell": {"a": 3.948, "b": 11.183, "c": 7.159}, "sites": [["Th", "4c", 0, 0.4445, 0.25], ["Ru", "8f", 0, 0.1641, 0.056], ["Si", "4c", 0, 0.7258, 0.25], ["C", "4a", 0, 0, 0]], "relaxed_in": "r²SCAN", "starting_structure": "a calculated one from the Alexandria database"}, "ground_state": {"method": "r²SCAN", "program": "dft", "energy_above_hull_meV_per_atom": 0, "magnetic_order": "none"}, "notes_on_the_results": {"notes": ["The plasma frequency is 3.70 eV along c, 2.69 along a and 2.40 along b, with a root mean square of 2.98. On their own k-mesh, these sums have 0.36 states per eV and atom at the Fermi level.", "The resistivity times λ is 15.5 × 10⁻¹⁶ Ω m² along c, 26.8 along a and 33.2 along b, with a harmonic mean of 22.7."]}, "run_times": {"this_property": ["r²SCAN single point with band energies, 5 runs (10 atoms, 300 k-points): from 6 s (bands at 228 k-points) to 18 s (bands at 605 k-points) on 16 vCPUs, summing to 56 s.", "BoltzTraP2, band interpolation and Boltzmann transport, 3 runs (10 atoms, 6 bands): from 5 s (102 irreducible k-points) to 6 s (605 irreducible k-points) on 4 vCPUs (AMD EPYC), summing to 17 s.", "Together these used 16 vCPU-minutes."]}}